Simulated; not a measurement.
{"formula": "PuHO", "space_group": "P4/nmm", "property": "relaxed structure and formation energy", "method": {"name": "r²SCAN", "program": "dft", "known_error": "On compounds of Pa to Cm in our tests, with or without rVV10, it missed over 50 measured formation enthalpies by 0.07 to 0.08 eV per atom and 147 volumes by 2.2% on average."}, "notes": ["A learned potential took the relaxation's first steps, and DFT finished it. No distortion of lower symmetry was looked for, except any that an order of spins or orbitals brings, so the crystal may be unstable against one.", "The values with spin–orbit coupling rest on a further run, with no atom moved and the spins started along c. All the others leave it out. With Pa to Cm we haven't tested the coupling's effect on the formation energy against measurement, and it can differ much between functionals and between programs.", "The hull is built from a list of measured and predicted phases of these elements, in the same method. Most of those were relaxed by a learned potential and then loosely by DFT, which in a few left the potential's cell as it was.", "In our tests the cohesive energies of Th to Cm missed by up to 1 eV per atom.", "The density takes Pu's mass number as 244.", "The formation energy leaves out zero-point energy, which matters with so much hydrogen.", "The formation energy is relative to distorted δ-Pu (not its usual form, antiferromagnetic in r²SCAN, unlike the real metal), O₂ molecules and H₂ molecules.", "A partly filled 5f shell has several states in r²SCAN, and a calculation can end in one that is up to 0.1 eV per atom above the lowest, with another gap and another ranking of the magnetic orders.", "The moments on plutonium are the spins alone, without the orbital moment, which opposes the spin and is usually as large or larger. The real moments on plutonium, and their order, may be quite different, or they may vanish. With five 5f electrons plutonium's real moment is about 1 μB at most, and with six it is zero, so a larger spin here doesn't mean a larger real moment.", "Plutonium has no stable isotope, so this crystal is radioactive.", "r²SCAN can choose the wrong magnetic order, or give one to a crystal that really has none."], "caution": "Some of these results are doubtful; see the notes after them.", "values": {"formation_energy_eV_per_atom": -2.19, "energy_above_hull_meV_per_atom": 29, "cohesive_energy_eV_per_atom": 4.99, "band_gap_eV": 0.32, "gap_is_direct": false, "least_direct_gap_eV": 0.4, "density_g_per_cm3": 10.28, "volume_Å3_per_atom": 14.06, "magnetic_order": "antiferromagnetic", "kind_of_order_is_decided_in_this_method": true, "net_moment_μB_per_formula_unit": 0.0, "formation_energy_with_spin_orbit_eV_per_atom": -2.181, "band_gap_with_spin_orbit_eV": 0.28, "dimensions_of_bonding": 3, "is_polar": false, "nearest_neighbours_Å": {"Pu–O": 2.32, "Pu–H": 2.47}, "neighbours": {"Pu": "4 O at 2.32 Å and 4 H at 2.47 Å [PuO₄H₄ cube]", "O": "4 Pu at 2.32 Å", "H": "4 Pu at 2.47 Å"}, "shortest_distances_of_other_pairs_Å": {"Pu–Pu": 3.72}, "lowest_mixture_of_other_formulas": [{"formula": "Pu2O3", "space_group": "Ia-3", "share_of_atoms": 0.556, "formation_energy_eV_per_atom": -3.435, "structure_is_from": "the Materials Project"}, {"formula": "PuH3", "space_group": "P6_3/mmc", "share_of_atoms": 0.444, "formation_energy_eV_per_atom": -0.592, "structure_is_from": "the Materials Project"}], "energy_above_that_mixture_meV_per_atom": -18}, "structure": {"origin_choice": 2, "cell": {"a": 3.923, "c": 5.48}, "sites": [["Pu", "2c", 0.25, 0.25, 0.2267], ["O", "2a", 0.75, 0.25, 0], ["H", "2b", 0.75, 0.25, 0.5]], "relaxed_in": "r²SCAN", "before_relaxation": {"source": "a calculated one, made by putting other elements into a structure from the Materials Project or the Crystallography Open Database and relaxing it with the learned potential PET-OMat", "left_out_as_compressed": true, "compared_with": "the relaxed cell, which is over 3% larger"}}, "notes_on_the_results": {"notes": ["Through its 4 O and 4 H, Pu shares edges with 12 Pu.", "The crystal lies 29 meV per atom above another structure of this formula, one from Alexandria in space group F-43m. That structure has a formation energy of −2.219 eV per atom and 13.5 Å³ per atom, and is listed with 3 atoms in its primitive cell. On its own mesh of k-points, that structure's gap is 0.7 eV in r²SCAN (a full calculation may find another magnetic order, and a gap that differs by about 1 eV).", "In its magnetic order, a distortion strains the crystal by up to 0.8% and shifts atoms by up to 0.03 Å, which is averaged out in the structure that is given.", "Its gap is called direct or indirect in the zone of the magnetic cell, which is twice as large as the crystal's primitive cell and folds its bands. r²SCAN puts the filled 5f levels of plutonium too high and the empty ones too low, so the real gap may be much wider than r²SCAN's.", "Spin–orbit coupling changes the gap by at most a third, and on average narrows the direct gaps by under a third of the least one, so the bands are taken not to be inverted by it."]}, "run_times": {"relaxation_and_ground_state": ["r²SCAN single point, 11 runs (spin-polarised): from 25 s (6 atoms, 500 k-points, light settings) to 3.0 min (12 atoms, 240 k-points) on 4 vCPUs (Intel Xeon), summing to 11 min.", "r²SCAN single point, 7 runs (12 atoms, spin-polarised): from 64 s (256 k-points, light settings) to 2.5 min (250 k-points, light settings) on 16 vCPUs (Intel Xeon), summing to 11 min.", "r²SCAN relaxation, 7 runs (spin-polarised): from 22 s (6 atoms, 490 k-points, 6 steps) to 3.7 min (12 atoms, 240 k-points, 11 steps) on 16 vCPUs, summing to 16 min.", "r²SCAN single point with band energies, 3 runs (12 atoms, 240 k-points, spin-polarised): from 75 s (bands at 41 k-points) to 1.9 min (bands at 238 k-points) on 16 vCPUs (Intel Xeon), summing to 4.5 min.", "r²SCAN single point with band energies (12 atoms, 80 k-points, bands at 16 k-points, spin-polarised): 74 s on 4 vCPUs (Intel Xeon).", "r²SCAN+SOC single point with band energies, 2 runs (12 atoms, 80 k-points): 2.0 min (bands at 16 k-points) and 4.9 min (with a search for the band edges over many further k-points) on 16 vCPUs (Intel Xeon).", "Together these used 11 vCPU-hours."]}}